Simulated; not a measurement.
{"formula": "GaRhSe3", "space_group": "P2_1/m", "property": "one free layer's structure and bands, and the energy to peel it off the crystal", "method": {"name": "r²SCAN+rVV10, with HSE06 for the gap that is marked so", "program": "dft", "known_error": "In our tests its exfoliation energies lay within the wide scatter of measurements for three crystals and 35% under the one measurement for a fourth, the gaps of 11 monolayers were on average a fifth narrower than tunnelling spectra give on a substrate (which itself narrows them), and the ionisation energies of three dichalcogenides were within 0.15 eV of the usual values on a substrate, so that with the narrow gaps their affinities came out 0.4 to 0.6 eV too large, while wide-gap BN's ionisation energy was 1.5 eV too small. Those tests were all without HSE06."}, "notes": ["X lies along the layer's a, and Y along its b.", "Here k is in the reciprocal vectors of the layer's cell.", "The layer's values leave out spin–orbit coupling.", "The shortest contact between the crystal's layers is Se–Se.", "The layer was relaxed with about 14 Å of vacuum between its images, keeping its symmetry, and wasn't tested for distortions or unstable vibrations. Its cell is converged to about 0.3% by its stress, with any steps made between relaxations in fixed cells.", "The space group and the ground state are the bulk crystal's, as are the sizes of the errors in the later notes, though their warnings about the method hold for the layer too."], "caution": "Some of these results are doubtful; see the notes after them.", "structure": {"free_layer": {"layer_group_in_its_standard_setting": "p2_1/m11", "cell": {"a": 3.744, "b": 6.315, "gamma": 90.0}, "columns": ["element", "x", "y", "height_Å"], "atoms": [["Ga", 0.25, 0.0316, -2.413], ["Ga", 0.75, 0.9684, 2.413], ["Rh", 0.75, 0.4887, -1.627], ["Rh", 0.25, 0.5113, 1.627], ["Se", 0.75, 0.2177, -3.414], ["Se", 0.25, 0.6665, -2.844], ["Se", 0.25, 0.2926, -0.507], ["Se", 0.75, 0.7074, 0.507], ["Se", 0.75, 0.3335, 2.844], ["Se", 0.25, 0.7823, 3.414]], "relaxed_in": "r²SCAN+rVV10"}, "bulk_crystal": {"cell": {"a": 6.33, "b": 3.747, "c": 9.655, "beta": 97.51}, "sites": [["Ga", "2e", 0.0243, 0.25, 0.2504], ["Rh", "2e", 0.4522, 0.25, 0.8309], ["Se", "2e", 0.1442, 0.25, 0.647], ["Se", "2e", 0.398, 0.25, 0.2977], ["Se", "2e", 0.7198, 0.25, 0.052]], "relaxed_in": "r²SCAN+rVV10", "starting_structure": "a calculated one from the Alexandria database"}}, "values": {"exfoliation_energy_meV_per_Å2": 18.4, "exfoliation_energy_meV_per_atom": 44, "layer_band_gap_eV": 1.06, "layer_gap_is_direct": null, "layer_least_direct_gap_eV": 1.1, "layer_least_direct_gap_at": "Y", "layer_band_gap_hse06_eV": 1.6, "layer_ionisation_energy_eV": 5.8, "layer_electron_affinity_eV": 4.74, "layer_magnetic_order": "none", "layer_thickness_between_outermost_nuclei_Å": 6.83, "layer_strain_when_freed_percent": {"least": -0.2, "greatest": -0.1}, "layer_spacing_in_the_crystal_Å": 9.57, "shortest_contact_between_layers_Å": 3.68}, "ground_state": {"method": "r²SCAN+rVV10", "program": "dft", "energy_above_hull_meV_per_atom": 68, "magnetic_order": "none"}, "notes_on_the_results": {"notes": ["The layer's gap comes out indirect, with its valence top at a point near k = (0.17, 0.5) and its conduction bottom at Y, but by under 0.1 eV, too little for the method to settle.", "In HSE06, by the DFT code, at the same positions and without spin–orbit coupling, the layer's gap is 1.60 eV, direct or nearly so. The crystal's gap in HSE06 is 1.44 eV.", "The remaining notes are on the crystal's structure and ground state.", "Another structure of this formula, one from Alexandria in space group Pnma, lies 58 meV per atom below the crystal.", "At its size, the gap in r²SCAN+rVV10 is typically 20 to 40% too narrow, by our tests, and can be under half the real one."]}, "run_times": {"this_property": ["r²SCAN+rVV10 single point, 10 runs (10 atoms, 180 k-points): 5 to 9 s each on 16 vCPUs, summing to 74 s.", "r²SCAN+rVV10 single point, 2 runs (10 atoms, cell with vacuum): 8 s (24 k-points) and 9 s (45 k-points) on 4 vCPUs (AMD EPYC).", "r²SCAN+rVV10 relaxation in a fixed cell, 4 runs (10 atoms, 45 k-points, cell with vacuum): from 9 s (5 steps) to 11 s (6 steps) on 16 vCPUs, summing to 41 s.", "r²SCAN+rVV10 single point with band energies, 2 runs (10 atoms, 24 k-points, cell with vacuum): 8 s (bands at 60 k-points) and 11 s (bands at 38 k-points) on 16 vCPUs (AMD EPYC).", "r²SCAN+rVV10 single point with band energies (10 atoms, 24 k-points, bands at 17 k-points, cell with vacuum): 25 s on 4 vCPUs (AMD EPYC).", "HSE06 single point with band energies (10 atoms, 30 k-points, bands at 6 k-points): 19 s on 32 vCPUs (AMD EPYC).", "HSE06 single point with band energies (10 atoms, 72 k-points, bands at 9 k-points): 32 s on 16 vCPUs (AMD EPYC).", "Together these used 57 vCPU-minutes."]}}